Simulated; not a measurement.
{"formula": "HfZrCoCu", "space_group": "Amm2", "property": "plasma frequency and Fermi velocity", "method": {"name": "r²SCAN", "program": "The DFT code and BoltzTraP2 26.3.1", "known_error": "In our tests on 28 metals, its plasma frequencies missed the measured ones by 13% in the median and were mostly too high, most of all in the magnets Fe and FeSn, at 1.7 and 2.6 times the measured."}, "notes": ["BoltzTraP2 interpolated the bands from 662 irreducible k-points. The sums over the Fermi surface are at 300 K, without spin–orbit coupling. The plasma frequency is Drude's, unscreened. All electrons are taken to have one mean free path λ, which isn't calculated. Correlations that make electrons heavier are left out.", "These are the figures of the magnetic order that is given, and can change much with that order.", "The remaining notes are on the crystal's structure and ground state.", "r²SCAN puts the magnetic metals Cr, Fe and Co too low in energy beside many of their compounds, so one that has been made can seem unstable, most of all where that element is among its competing phases.", "r²SCAN can give a metal moments that are too large, or that the real one lacks, and can choose the wrong order."], "values": {"plasma_frequency_eV": 2.66, "rms_fermi_velocity_1e5_m_per_s": 2.73, "resistivity_times_mean_free_path_1e-16_ohm_m2": 20.5, "lowest_plasma_frequency_eV": 2.45, "highest_plasma_frequency_eV": 2.8, "resistivity_times_mean_free_path_along_best_axis_1e-16_ohm_m2": 18.8, "resistivity_times_mean_free_path_along_worst_axis_1e-16_ohm_m2": 24.1}, "structure": {"cell": {"a": 4.16, "b": 3.224, "c": 9.947}, "sites": [["Hf", "2a", 0, 0, 0], ["Zr", "2b", 0.5, 0, 0.2829], ["Co", "2b", 0.5, 0, 0.5564], ["Cu", "2a", 0, 0, 0.7199]], "relaxed_in": "r²SCAN", "starting_structure": "a calculated one from the Alexandria database"}, "ground_state": {"method": "r²SCAN", "program": "dft", "energy_above_hull_meV_per_atom": 79, "magnetic_order": "antiferromagnetic"}, "notes_on_the_results": {"notes": ["The plasma frequency is 2.80 eV along b, 2.72 along c and 2.45 along a, with a root mean square of 2.66. On their own k-mesh, these sums have 0.60 states per eV and atom at the Fermi level.", "The resistivity times λ is 18.8 × 10⁻¹⁶ Ω m² along c, 19.5 along b and 24.1 along a, with a harmonic mean of 20.5."]}, "run_times": {"this_property": ["r²SCAN single point with band energies, 5 runs (8 atoms, 1,728 k-points, spin-polarised): from 68 s (bands at 102 k-points) to 2.1 min (bands at 662 k-points) on 16 vCPUs (AMD EPYC), summing to 7.4 min.", "BoltzTraP2, band interpolation and Boltzmann transport, 3 runs (8 atoms, 12 bands): from 4 s (102 irreducible k-points) to 8 s (662 irreducible k-points) on 4 vCPUs (AMD EPYC), summing to 17 s.", "Together these used 2.0 vCPU-hours."]}}